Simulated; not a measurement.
{"formula": "TeSe2", "space_group": "R-3m", "property": "surface energy and band edges", "of": {"face": "(0 0 0 1)", "termination": "Se, with Te at 1.67 Å beneath it as cut"}, "method": {"name": "r²SCAN+rVV10 on a slab, with HSE06 for the band edges that are marked so", "program": "dft", "known_error": "In our tests on ten faces, ionisation energies were on average 0.4 eV off in HSE06 and 0.8 in r²SCAN, and up to 1.1 and 1.7 too low (MgO), and seven faces' affinities 0.3 and 0.4 eV off on average, and up to 0.9 and 1.2; the surface energy is untested."}, "notes": ["Layers, chains or molecules can stay where the learned potential left them, with forces under the limit, so the outer atoms' moves are unsure.", "The cut breaks no bond between nearest neighbours.", "The slab is bare and stoichiometric. A learned potential (PET-OMat) chose its cut and starting positions, from which r²SCAN+rVV10 relaxed it, with its middle held. A reconstruction may have been missed.", "The values leave out spin–orbit coupling."], "caution": "The crystal's structure or ground state is in some doubt; see the notes after the results.", "structure": {"cell": {"a": 3.92, "c": 20.69}, "sites": [["Te", "3a", 0, 0, 0], ["Se", "6c", 0, 0, 0.4141]], "relaxed_in": "r²SCAN+rVV10", "starting_structure": "a calculated one from the Open Quantum Materials Database", "slab": {"atoms": 9, "thickness_A": 20.7, "surface_cell": {"a": 3.92, "b": 3.92, "gamma": 120.0}}}, "values": {"surface_energy_J_per_m2": 0.11, "cleavage_energy_meV_per_A2": 13.2, "ionisation_energy_eV": 5.43, "electron_affinity_eV": 5.21, "ionisation_energy_hse06_eV": 5.55, "electron_affinity_hse06_eV": 5.11, "gap_at_face_eV": 0.23, "tensile_surface_stress_averaged_over_directions_N_per_m": 0.0, "outer_atoms_move_out_from_slab_middle_A": {"Se": -0.01}}, "ground_state": {"method": "r²SCAN+rVV10", "program": "dft", "energy_above_hull_meV_per_atom": 48, "magnetic_order": "none"}, "notes_on_the_results": {"notes": ["The remaining notes are on the crystal's structure and ground state.", "The crystal lies 48 meV per atom above another structure of this formula, one from the Materials Project in space group C2, whose strongest bonds, judged by their lengths, form chains.", "In r²SCAN+rVV10, a gap as narrow as this crystal's is often half the real one, or less."]}, "run_times": {"this_property": ["The learned potential PET-OMat, first guess at the structure, which DFT may not use (3 atoms): 7 s on 4 vCPUs (AMD EPYC).", "The learned potential PET-OMat, screening and relaxations of candidate slabs, 3 runs (at most 128 atoms): from 27 s (1 face) to 52 s (12 faces) on 16 vCPUs, summing to 1.9 min.", "r²SCAN+rVV10 relaxation in a fixed cell, 2 runs (36 k-points, cell with vacuum): 11 s (6 atoms, 4 steps) and 12 s (9 atoms, 2 steps) on 4 vCPUs (AMD EPYC).", "r²SCAN+rVV10 relaxation in a fixed cell, 4 runs (12 k-points, cell with vacuum): from 30 s (33 atoms, 5 steps) to 54 s (36 atoms, 7 steps) on 16 vCPUs, summing to 2.6 min.", "r²SCAN+rVV10 single point, 6 runs: from 7 s (6 atoms, 25 k-points, cell with vacuum) to 23 s (3 atoms, 480 k-points) on 4 vCPUs (AMD EPYC), summing to 78 s.", "r²SCAN+rVV10 single point, 6 runs (cell with vacuum): from 15 s (24 atoms, 10 k-points) to 32 s (36 atoms, 24 k-points) on 16 vCPUs (AMD EPYC), summing to 2.2 min.", "r²SCAN+rVV10 single point with band energies, 3 runs: from 6 s (3 atoms, 196 k-points, bands at 1 k-point) to 15 s (9 atoms, 64 k-points, bands at 16 k-points, cell with vacuum) on 4 vCPUs (AMD EPYC), summing to 27 s.", "r²SCAN+rVV10 single point with band energies, 2 runs (24 k-points, bands at 21 k-points, cell with vacuum): 42 s (33 atoms) and 62 s (36 atoms) on 16 vCPUs (AMD EPYC).", "HSE06 single point with band energies, 2 runs (3 atoms, 196 k-points, bands at 3 k-points): 20 to 24 s each on 16 vCPUs (Intel Xeon).", "HSE06 single point, 3 runs (cell with vacuum): from 8 s (6 atoms, 25 k-points) to 93 s (27 atoms, 10 k-points) on 16 vCPUs (AMD EPYC), summing to 2.7 min.", "Together these used 3.3 vCPU-hours.", "These runs were for 3 cuts of its faces together."]}}